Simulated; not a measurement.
{"formula": "Sr2Ir3Ge", "space_group": "R-3m", "property": "orbital make-up of the electronic states", "method": {"name": "r²SCAN, with Löwdin's projections of the states", "program": "our DFT code", "known_error": "In our tests on 61 crystals, our DFT code and VASP agreed within 0.05 eV on a centre and 1 point on a share nine times in ten, but another choice of orbitals often changes a share by 10 to 60% of itself, and typically moves a centre by 0.1 eV, or by 0.3 for an early metal's d and 0.7 for a metal's p."}, "notes": ["Our DFT code projects the states on free atoms' orbitals, made orthogonal by Löwdin's method, and our own script averages over energy, so counts and shares are approximate.", "A shell's centre is the mean energy of the middle 80% of its filled states, over all its element's atoms, and its marks are the means around their 10% and 90% points. Its count includes its share of the bonds, so a formally empty shell has one too.", "Energies are from the Fermi level, and states are counted down to −12 eV, or −17 for Ge 4s and Ge 4p. A shell may have gaps between its marks, so its centre is a mean and needn't be a level. Weight in a distant band can pull a mark far out, and the centre too.", "Densities of states are of both spins, and are converged to about 5%, except beside narrow peaks and in dips. Those at the Fermi level are averaged over about 0.1 eV, so beside a steep edge they take in its tail.", "The rest of the states lies in shells that aren't named, such as most elements' outer s, or in no orbital, as between the atoms. Most metals' empty p shells aren't projected on, so their neighbours' counts and shares take in part of that weight.", "The empty d shell of Sr is projected on for the shares, and not for the counts.", "The d shell of Sr is wide enough to take in part of the neighbours' states, so its weight at the Fermi level can be too high.", "These states are calculated without spin–orbit coupling, which would split Ir 5d."], "caution": "The crystal's structure or ground state is in some doubt; see the notes after the results.", "values": {"filled_shells": {"Ir 5d": {"electrons_per_atom": 8.3, "centre_eV": -2.22, "lower_mark_eV": -4.2, "upper_mark_eV": -0.5}, "Ge 4s": {"electrons_per_atom": 1.5, "centre_eV": -9.25, "lower_mark_eV": -10.2, "upper_mark_eV": -3.8}, "Ge 4p": {"electrons_per_atom": 3.1, "centre_eV": -3.68, "lower_mark_eV": -5.9, "upper_mark_eV": -1.2}}, "states_at_the_fermi_level_per_eV_per_atom": 0.53, "mean_states_per_eV_per_atom_in_ranges_from_the_fermi_level": {"−1.5 to 0 eV": 1.02, "−0.3 to 0 eV": 0.85, "0 to 0.3 eV": 0.38, "0 to 1.5 eV": 0.45}, "shares_at_the_fermi_level_percent": {"Ir 5d": 70, "Sr 4d": 9, "Ge 4p": 8, "Ge 4s": 2, "the rest": 11}, "states_at_the_fermi_level_per_eV_per_atom_of_its_element": {"Sr 4d": 0.14, "Ir 5d": 0.74, "Ge 4s": 0.075, "Ge 4p": 0.26}}, "structure": {"cell": {"a": 5.624, "c": 12.522}, "sites": [["Sr", "6c", 0, 0, 0.3756], ["Ir", "9d", 0.5, 0, 0.5], ["Ge", "3a", 0, 0, 0]], "relaxed_in": "r²SCAN", "starting_structure": "a calculated one from the Alexandria database"}, "ground_state": {"method": "r²SCAN", "program": "our DFT code", "energy_above_hull_meV_per_atom": 115, "magnetic_order": "none"}, "notes_on_the_results": {"notes": ["Within 1.5 eV of the Fermi level the density of states, per eV and atom and averaged over about 0.1 eV, is highest (1.20) at −0.65 eV. Within 1.5 eV of the Fermi level it is lowest (0.31) at +0.30 eV.", "The remaining notes are on the crystal's structure and ground state.", "Spin–orbit coupling takes the ground state's density of states at the Fermi level from 0.53 to 0.83 per eV per atom. So large a change may come from a sharp peak, and is then unreliable."]}, "run_times": {"this_property": ["Our DFT code, r²SCAN single point with density of states, 2 runs (6 atoms, 8×8×8 k-mesh, 15×15×15 k-mesh for the density of states): 12 to 23 s each on 16 vCPUs (Intel Xeon).", "Of these, the runs added for the analysis of the shells (methods run: r²SCAN) used 3.2 vCPU-minutes.", "Of these, the runs added for the analysis of the Fermi level (methods run: r²SCAN) used 6.1 vCPU-minutes.", "A calculation may also rest on runs that weren't added for it."]}}